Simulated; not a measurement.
{"formula": "LaHfBi3", "space_group": "Pbcm", "property": "electric field gradients and quadrupole couplings", "method": {"name": "r²SCAN+rVV10", "program": "dft", "known_error": "In our tests on 74 crystals, 83 quadrupole couplings of various elements lay typically 10% from the measured ones, and within 25% four times in five, though small ones can be far off."}, "notes": ["The gradients are for atoms at rest. Vzz is the tensor's principal value of largest size. A coupling is the size of eQVzz/h, for the isotope's tabulated quadrupole moment Q (Stone, IAEA, INDC(NDS)-0833, 2021, and for Bi arXiv:2503.19488). A site's number counts its element's sites in the structure's order. The gradients are calculated with harder PAW data than usual, which can change the gradients at elements other than Bi by about a tenth.", "Spin–orbit coupling is left out, which can move the gradients at and beside Hf and Bi. In our tests it moved some heavy elements' by next to nothing, and Bi's in Bi₂Se₃ by over half."], "caution": "Some of these results are doubtful; see the notes after them.", "values": {"sites": {"La": {"Vzz_1e21_V_per_m2": -5.0, "asymmetry": 0.41, "isotope": "139La", "quadrupole_coupling_size_MHz": 24.9, "highest_NQR_line_MHz": 5.24}, "Hf": {"Vzz_1e21_V_per_m2": -18.8, "asymmetry": 0.22, "isotope": "177Hf", "quadrupole_coupling_size_MHz": 1535, "highest_NQR_line_MHz": 327}, "Bi1": {"Vzz_1e21_V_per_m2": -85.9, "asymmetry": 0.05, "Vzz_axis": "along a", "isotope": "209Bi", "quadrupole_coupling_size_MHz": 877, "highest_NQR_line_MHz": 146}, "Bi2": {"Vzz_1e21_V_per_m2": 36.2, "asymmetry": 0.04, "Vzz_axis": "at 88° to its shortest bond (to Hf)", "isotope": "209Bi", "quadrupole_coupling_size_MHz": 369, "highest_NQR_line_MHz": 61.5}, "Bi3": {"Vzz_1e21_V_per_m2": 23.4, "asymmetry": 0.56, "Vzz_axis": "at 56° to its shortest bond (to Hf)", "isotope": "209Bi", "quadrupole_coupling_size_MHz": 238, "highest_NQR_line_MHz": 38.7}}}, "structure": {"cell": {"a": 13.94, "b": 6.648, "c": 6.496}, "sites": [["La", "4d", 0.1842, 0.0114, 0.25], ["Hf", "4c", 0.5886, 0.25, 0], ["Bi", "4c", 0.9971, 0.25, 0], ["Bi", "4d", 0.2652, 0.5198, 0.25], ["Bi", "4d", 0.4223, 0.1154, 0.25]], "relaxed_in": "r²SCAN+rVV10", "starting_structure": "a calculated one from the Alexandria database"}, "ground_state": {"method": "r²SCAN+rVV10", "program": "dft", "energy_above_hull_meV_per_atom": 23, "magnetic_order": "none"}, "notes_on_the_results": {"notes": ["By Löwdin's projections, Bi1's p orbital along the axis of Vzz holds 1.36 electrons, and the two across it 0.99 each on average; Bi2's p orbital along the axis of Vzz holds 1.12 electrons, and the two across it 1.27 each on average; Bi3's p orbital along the axis of Vzz holds 1.11 electrons, and the two across it 1.19 each on average. These counts move charge from anions to cations, so they compare only between sites with like neighbours, and to about 0.03 electron. In our tests such counts followed large changes of a gradient, but not always those of about 10%.", "At La and Hf, a coarser mesh of k-points may change the gradient by up to a quarter, or by 0.04 × 10²¹ V/m² where it is small."]}, "run_times": {"this_property": ["r²SCAN+rVV10 single point with electric field gradients, 2 runs (20 atoms, 800 eV cutoff): 78 s (168 k-points) and 4.7 min (320 k-points) on 16 vCPUs (Intel Xeon).", "r²SCAN+rVV10 single point (20 atoms, 168 k-points): 48 s on 16 vCPUs (Intel Xeon).", "Together these used 1.8 vCPU-hours."]}}